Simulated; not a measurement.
{"material": "amorphous SiO₂/largely crystalline HfO₂ with an oxide layer of 50% Gd and 50% La, at 10.9×10¹⁴ cations/cm²", "family": "thinner and thicker dipole layers between amorphous silica and largely crystalline hafnia", "design": {"dopant": "Gd", "codopant": "La", "share": 50, "cations": 12}, "added_cations_1e14_per_cm2": {"Gd": 5.44, "La": 5.44}, "method": "Learned potentials made this structure. NEP89 quenched the two films, and PET-MAD relaxed them, and then, with every mass set to 25 u, melted the middle of the stack at 5000 K, held it at 3200 K for 4.5 ps, cooled it to 1400 K in 9 ps and then to 100 K, and relaxed it. r²SCAN in VASP at 420 eV (PAW, Γ point, dipole correction) then relaxed it for up to 12 steps, towards 0.12 eV/Å. Atoms tagged 0 stayed where the potentials put them, and those tagged 2 moved as one body. A threshold shift is the vacuum step of a blank, which is the same stack with a layer of HfO₂, less this stack's. The learned potential is poor for open 4f shells, so it melted Y in place of Gd, and only the DFT relaxation tells the two apart. There Gd is trivalent, with its 4f electrons held in the core, so their levels are left out of the gap. Our DFT code has no PAW file of Eu, Gd or Yb with 4f in the core, so VASP calculated these cells. The undoped ones are our DFT code's. The blank's layer has as many cations as this one. What HSE06 adds to the blank is taken from a blank with eight. No cell was tested for whether bonds still join the silica to the hafnia.", "check_against_measurements": "At this dose the method failed its check. With La, Al and Y, mean shifts from the blank were 0.37 V off, where predicting no shift gives 0.29, though the three came out in the measured order. From the stack with no layer, which wasn't the check's zero, they were 0.20 V off. The measured values were interpolated or scaled from other doses, and the other elements and quantities are unchecked at this one. Measured with Gd alone, in other stacks: about −0.35 V from a cap of unknown dose, though +0.11 V without the gate's silicon overlayer (Caraveo-Frescas et al., Applied Physics Letters, 2012). Measured with La alone, in other stacks: −55 mV for each 10¹⁴/cm² (Suarez-Segovia et al., IEEE Electron Device Letters), and −0.35 V from a cap of unknown dose (Sato et al., VLSI Symposium 2008).", "limits": "There is no silicon channel, gate metal or fixed charge, and the layer was put at the interface by hand. The potentials have no explicit long-range electrostatics. PET-MAD's energies favour large dipoles more than r²SCAN's do, so it probably exaggerates differences between layers. The slab's free faces can set its gap. The melt's height is fixed by an assumed volume for each oxide, which the added thickness mostly repeats.", "note": "This is one small glass. Its step scatters from glass to glass by 0.6 to 1.2 V, depending on the layer, so only the mean of many is a prediction. A state's shares are of its weight inside VASP's PAW spheres, and another division would give other shares.", "zero_of_the_shifts": "The blank only adds HfO₂ to HfO₂, which should shift nothing, yet its vacuum step lies 0.41 ± 0.05 V from that of the stack with no layer, for an unknown cause. So the zero of these shifts is unsure by about that much, and those from the blank were mostly more negative than the measured ones.", "threshold_shift_of_all_cells_V": {"mean": -0.717, "standard_error": 0.077, "cells": 127, "mean_from_the_stack_with_no_layer": -0.307}, "r2SCAN": {"vacuum_step_hafnia_less_silica_eV": -0.111, "slab_gap_eV": 3.575, "highest_filled_state_shares": {"O": 0.94, "Si": 0.0, "Hf": 0.06, "Gd": 0.0, "La": 0.0}, "lowest_empty_state_shares": {"O": 0.09, "Si": 0.01, "Hf": 0.11, "Gd": 0.07, "La": 0.73}, "threshold_shift_V": -0.919, "largest_force_left_eV_per_angstrom": 0.243, "dopants": {"Gd": {"effective_coordination_number": 5.03, "oxygen_bond_angstrom": 2.267, "share_of_its_oxygens_on_Si": 0.26, "share_of_its_oxygens_on_Hf": 0.7}, "La": {"effective_coordination_number": 5.37, "oxygen_bond_angstrom": 2.443, "share_of_its_oxygens_on_Si": 0.31, "share_of_its_oxygens_on_Hf": 0.65}}, "Si_O_Si_bridges": 42, "oxygens_on_one_Si": 12, "O_O_bonds": 0}, "structure_from_the_learned_potentials": {"cell_angstrom": [10.5, 10.5, 31.0], "elements": "O Si O Si O O Si Si O Si O Si O O O O Si O O O O Si Si O O O Si O O O O O Si O O O O Si O O O O Si O O Si Si Si O O O Si O O Si O O O O O O Si Si O O O O O Si Si Si Si O Hf O O Hf O O O Hf Hf O O O Hf O Hf O Hf O O Hf O O O O Hf O O O O O Hf Hf O O Hf Hf O O Hf Hf O Hf O O Hf O O O O O O O O Hf O Hf O Hf O O O O O O Hf O O O Hf Hf Hf O O O Gd Gd Gd O O O La La O O O La O O O O La Gd O O O Gd La Gd La O O", "tags": "001110000111110001010111100110010101011101101011111100110110000000000011112222222112121111212222121111112121222222222121111222211122121211112111111111111111111111111111111111", "positions_angstrom": [[10.264, 2.8, 5.484], [2.263, 7.018, 7.028], [4.71, 4.107, 10.534], [4.409, 5.15, 14.766], [3.547, 6.93, 10.959], [3.798, 2.827, 8.273], [10.419, 5.594, 7.523], [8.931, 3.667, 5.992], [3.517, 6.931, 6.025], [4.231, 6.791, 12.381], [5.642, 1.774, 9.856], [4.311, 2.69, 9.826], [8.971, 6.363, 10.565], [3.607, 0.122, 12.815], [2.628, 7.058, 8.608], [5.298, 7.05, 7.849], [6.586, 6.3, 8.441], [7.827, 5.249, 17.458], [7.691, 7.498, 8.506], [7.152, 4.065, 11.767], [1.378, 5.684, 6.845], [10.128, 7.501, 14.251], [4.983, 9.735, 12.62], [9.125, 2.482, 9.968], [10.402, 0.409, 10.868], [4.754, 1.205, 6.331], [3.985, 2.627, 6.668], [7.731, 0.284, 10.166], [2.577, 2.486, 13.463], [5.816, 10.239, 8.302], [1.142, 0.468, 6.114], [3.468, 5.762, 13.432], [9.658, 3.0, 8.554], [5.427, 9.854, 11.029], [2.437, 2.69, 6.12], [5.173, 2.07, 12.722], [10.167, 6.987, 8.3], [10.19, 6.142, 11.607], [6.485, 5.803, 9.91], [7.809, 2.213, 17.79], [7.506, 3.908, 5.206], [1.638, 8.736, 10.607], [6.145, 0.231, 9.826], [3.308, 9.922, 7.424], [8.476, 1.522, 12.41], [5.055, 7.336, 6.261], [0.436, 9.644, 9.976], [9.045, 7.427, 9.352], [5.643, 6.049, 12.255], [8.681, 7.046, 14.885], [9.546, 8.832, 9.896], [5.988, 4.933, 11.114], [1.452, 8.335, 6.52], [1.031, 9.946, 8.52], [2.185, 7.26, 10.158], [3.247, 2.032, 10.887], [5.306, 8.948, 6.038], [1.104, 6.208, 10.755], [10.228, 4.778, 12.428], [5.923, 6.235, 5.396], [10.247, 4.506, 8.706], [1.723, 9.815, 7.098], [6.281, 4.722, 5.967], [6.855, 5.044, 7.456], [4.933, 3.802, 6.039], [8.547, 2.899, 7.375], [9.44, 5.187, 6.302], [0.447, 2.175, 7.968], [0.943, 2.064, 6.399], [4.836, 10.209, 6.996], [3.599, 1.726, 12.478], [8.921, 1.15, 10.875], [2.93, 5.357, 19.546], [9.515, 1.046, 21.609], [0.72, 6.399, 25.731], [0.714, 8.84, 25.792], [9.469, 2.452, 25.369], [2.465, 6.448, 23.772], [4.215, 6.398, 25.729], [2.466, 1.2, 23.788], [2.465, 7.694, 25.361], [6.09, 6.41, 21.529], [4.568, 8.857, 17.858], [9.466, 9.173, 23.979], [4.446, 1.179, 16.563], [5.968, 2.452, 25.37], [4.344, 5.315, 22.045], [5.739, 1.005, 21.514], [0.017, 1.111, 17.217], [9.531, 4.75, 21.591], [5.963, 6.452, 23.771], [0.978, 7.358, 19.803], [0.718, 5.035, 24.254], [2.466, 3.918, 23.972], [7.717, 8.841, 25.794], [0.717, 3.597, 25.788], [4.895, 0.144, 19.8], [9.466, 7.696, 25.362], [9.94, 0.545, 19.654], [6.753, 7.71, 17.745], [7.704, 0.288, 22.067], [5.975, 5.296, 19.896], [6.235, 2.609, 20.541], [8.481, 6.949, 18.551], [4.216, 10.287, 24.27], [1.124, 2.254, 20.97], [9.469, 6.448, 23.775], [6.948, 2.739, 13.145], [7.718, 10.288, 24.272], [5.968, 3.923, 23.975], [7.718, 1.155, 25.747], [2.467, 2.45, 25.37], [0.716, 10.287, 24.271], [9.47, 3.918, 23.97], [7.72, 5.035, 24.251], [0.72, 1.153, 25.747], [4.214, 8.839, 25.79], [8.572, 0.33, 18.024], [4.218, 1.153, 25.746], [5.238, 3.816, 17.935], [3.944, 2.174, 21.606], [5.582, 4.05, 14.556], [9.058, 2.917, 20.959], [5.968, 9.177, 23.982], [7.72, 3.597, 25.785], [5.967, 1.204, 23.788], [5.966, 7.695, 25.361], [9.219, 8.827, 18.119], [3.694, 0.152, 18.18], [3.148, 4.479, 15.546], [4.216, 5.034, 24.253], [2.465, 9.173, 23.979], [7.682, 5.212, 22.158], [9.467, 1.199, 23.789], [0.646, 10.419, 22.172], [7.715, 6.4, 25.725], [0.575, 3.864, 18.131], [2.477, 0.815, 21.63], [10.163, 6.471, 17.39], [10.11, 7.428, 12.621], [4.216, 3.596, 25.786], [0.821, 2.087, 19.012], [1.201, 5.795, 18.541], [5.982, 8.849, 19.379], [0.839, 5.218, 22.122], [9.273, 5.44, 19.792], [7.902, 2.738, 14.895], [6.122, 2.598, 16.447], [4.312, 3.756, 20.243], [0.766, 9.2, 18.678], [0.318, 3.302, 15.119], [7.266, 10.341, 19.358], [2.16, 9.81, 17.029], [2.437, 8.126, 15.537], [9.618, 1.097, 14.919], [4.337, 8.243, 13.06], [4.784, 7.756, 20.676], [2.188, 10.468, 19.738], [2.384, 2.38, 16.103], [2.418, 6.775, 17.294], [0.224, 8.927, 14.744], [0.699, 6.326, 14.746], [7.998, 10.433, 16.074], [4.745, 6.105, 17.894], [9.414, 5.006, 15.993], [7.4, 7.565, 20.304], [4.908, 6.535, 15.472], [6.165, 9.898, 13.684], [7.524, 3.789, 19.25], [6.851, 8.48, 15.45], [1.439, 4.456, 13.642], [2.593, 6.918, 21.496], [4.155, 10.235, 22.216], [2.713, 2.115, 18.404]]}, "structure_after_r2SCAN": {"cell_angstrom": [10.5, 10.5, 31.0], "elements": "O Si O Si O O Si Si O Si O Si O O O O Si O O O O Si Si O O O Si O O O O O Si O O O O Si O O O O Si O O Si Si Si O O O Si O O Si O O O O O O Si Si O O O O O Si Si Si Si O Hf O O Hf O O O Hf Hf O O O Hf O Hf O Hf O O Hf O O O O Hf O O O O O Hf Hf O O Hf Hf O O Hf Hf O Hf O O Hf O O O O O O O O Hf O Hf O Hf O O O O O O Hf O O O Hf Hf Hf O O O Gd Gd Gd O O O La La O O O La O O O O La Gd O O O Gd La Gd La O O", "tags": "001110000111110001010111100110010101011101101011111100110110000000000011112222222112121111212222121111112121222222222121111222211122121211112111111111111111111111111111111111", "positions_angstrom": [[10.264, 2.8, 5.484], [2.263, 7.018, 7.028], [4.722, 4.052, 10.549], [4.529, 4.981, 14.689], [3.574, 6.869, 10.952], [3.798, 2.827, 8.273], [10.419, 5.594, 7.523], [8.931, 3.667, 5.992], [3.517, 6.931, 6.025], [4.321, 6.701, 12.341], [5.709, 1.763, 9.807], [4.355, 2.642, 9.805], [8.973, 6.32, 10.54], [3.689, -0.01, 12.754], [2.628, 7.058, 8.608], [5.298, 7.05, 7.849], [6.586, 6.3, 8.441], [8.145, 4.896, 17.402], [7.691, 7.498, 8.506], [7.201, 3.944, 11.712], [1.378, 5.684, 6.845], [10.228, 7.434, 14.215], [5.092, 9.644, 12.587], [9.153, 2.469, 9.966], [10.449, 0.397, 10.848], [4.754, 1.205, 6.331], [3.985, 2.627, 6.668], [7.793, 0.261, 10.098], [2.707, 2.349, 13.383], [5.816, 10.239, 8.302], [1.142, 0.468, 6.114], [3.581, 5.648, 13.377], [9.658, 3.0, 8.554], [5.511, 9.791, 10.99], [2.437, 2.69, 6.12], [5.291, 1.923, 12.615], [10.167, 6.987, 8.3], [10.176, 6.102, 11.606], [6.506, 5.725, 9.875], [8.091, 1.877, 17.767], [7.506, 3.908, 5.206], [1.671, 8.706, 10.608], [6.199, 0.214, 9.812], [3.308, 9.922, 7.424], [8.522, 1.441, 12.382], [5.055, 7.336, 6.261], [0.467, 9.616, 9.982], [9.046, 7.418, 9.359], [5.741, 5.986, 12.201], [8.816, 6.953, 14.898], [9.575, 8.802, 9.922], [6.049, 4.841, 11.085], [1.452, 8.335, 6.52], [1.031, 9.946, 8.52], [2.204, 7.223, 10.173], [3.314, 1.904, 10.826], [5.306, 8.948, 6.038], [1.114, 6.174, 10.772], [10.196, 4.737, 12.429], [5.923, 6.235, 5.396], [10.247, 4.506, 8.706], [1.723, 9.815, 7.098], [6.281, 4.722, 5.967], [6.855, 5.044, 7.456], [4.933, 3.802, 6.039], [8.547, 2.899, 7.375], [9.44, 5.187, 6.302], [0.447, 2.175, 7.968], [0.943, 2.064, 6.399], [4.836, 10.209, 6.996], [3.715, 1.585, 12.402], [8.961, 1.119, 10.85], [3.208, 5.05, 19.373], [10.056, 0.707, 21.466], [1.224, 6.031, 25.514], [1.218, 8.473, 25.575], [9.973, 2.085, 25.152], [2.969, 6.08, 23.555], [4.719, 6.03, 25.512], [2.97, 0.833, 23.571], [2.969, 7.326, 25.144], [6.523, 6.07, 21.325], [5.123, 8.729, 17.436], [9.97, 8.805, 23.762], [4.712, 0.976, 16.354], [6.472, 2.085, 25.153], [4.795, 4.995, 21.856], [6.26, 0.606, 21.251], [0.252, 0.855, 17.074], [10.024, 4.48, 21.458], [6.467, 6.084, 23.554], [1.232, 7.005, 19.776], [1.222, 4.667, 24.037], [2.97, 3.551, 23.755], [8.221, 8.473, 25.577], [1.221, 3.229, 25.571], [5.242, -0.144, 19.524], [9.97, 7.329, 25.145], [10.34, 0.193, 19.508], [7.066, 7.327, 17.661], [8.241, -0.036, 21.906], [6.41, 4.93, 19.743], [6.682, 2.291, 20.419], [8.807, 6.646, 18.44], [4.72, 9.919, 24.053], [1.64, 1.805, 20.78], [9.973, 6.081, 23.558], [7.016, 2.662, 13.133], [8.222, 9.921, 24.055], [6.472, 3.555, 23.758], [8.222, 0.787, 25.53], [2.971, 2.082, 25.153], [1.22, 9.919, 24.054], [9.974, 3.551, 23.753], [8.224, 4.667, 24.034], [1.224, 0.786, 25.53], [4.719, 8.471, 25.573], [8.9, 0.009, 17.991], [4.722, 0.785, 25.528], [5.324, 3.614, 17.786], [4.438, 1.728, 21.4], [5.709, 3.906, 14.415], [9.669, 2.621, 20.78], [6.472, 8.809, 23.765], [8.224, 3.23, 25.568], [6.471, 0.837, 23.571], [6.47, 7.327, 25.144], [9.488, 8.527, 18.035], [4.015, -0.134, 17.929], [3.268, 4.311, 15.454], [4.72, 4.667, 24.036], [2.97, 8.806, 23.762], [8.124, 4.865, 21.92], [9.971, 0.832, 23.572], [1.147, 10.032, 21.982], [8.219, 6.032, 25.508], [0.876, 3.559, 18.046], [2.994, 0.363, 21.387], [10.449, 6.182, 17.252], [10.077, 7.413, 12.58], [4.72, 3.228, 25.569], [1.102, 1.79, 18.871], [1.412, 5.487, 18.476], [6.327, 8.564, 19.169], [1.345, 4.861, 21.932], [9.771, 5.18, 19.654], [8.067, 2.659, 14.837], [6.398, 2.362, 16.451], [4.675, 3.424, 20.118], [1.16, 8.754, 18.46], [0.489, 3.105, 14.982], [7.614, 10.067, 19.403], [2.5, 9.575, 16.782], [2.648, 7.836, 15.369], [9.76, 0.916, 14.858], [4.453, 8.143, 13.035], [5.136, 7.32, 20.256], [2.655, 9.918, 19.564], [2.611, 2.14, 15.955], [2.573, 6.756, 17.334], [0.379, 8.837, 14.688], [0.84, 6.233, 14.573], [8.19, 10.217, 16.06], [4.958, 5.861, 17.864], [9.542, 4.813, 15.758], [7.759, 7.299, 20.177], [5.033, 6.352, 15.408], [6.272, 9.818, 13.64], [8.048, 3.471, 19.237], [6.854, 8.378, 15.469], [1.539, 4.296, 13.484], [2.995, 6.62, 21.299], [4.696, 9.803, 21.99], [2.952, 1.702, 18.218]]}, "run_times": ["melt and quench of 2 cells with the learned potential PET-MAD, 64 runs (174 atoms): 2,532 to 4,941 s each on 4 vCPUs (AMD EPYC, Intel Xeon).", "r²SCAN relaxation in VASP, 127 runs (174 atoms): 2,236 to 8,205 s each on 16 vCPUs (AMD EPYC, Intel Xeon).", "HSE06 single point in VASP, 4 runs (174 atoms): 1,864 to 2,504 s each on 16 vCPUs (AMD EPYC, Intel Xeon)."]}